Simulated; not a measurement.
{"formula": "Sc8Al", "space_group": "I4/mmm", "property": "orbital make-up of the electronic states", "method": {"name": "r²SCAN, with Löwdin's projections of the states", "program": "our DFT code", "known_error": "In our tests on 61 crystals, our DFT code and VASP agreed within 0.05 eV on a centre and 1 point on a share nine times in ten, but another choice of orbitals often changes a share by 10 to 60% of itself, and typically moves a centre by 0.1 eV, or by 0.3 for an early metal's d and 0.7 for a metal's p."}, "notes": ["Our DFT code projects the states on free atoms' orbitals, made orthogonal by Löwdin's method, and our own script averages over energy, so counts and shares are approximate.", "A shell's centre is the mean energy of the middle 80% of its filled states, over all its element's atoms, and its marks are the means around their 10% and 90% points. Its count includes its share of the bonds, so a formally empty shell has one too.", "Energies are from the Fermi level, and states are counted down to −17 eV. A shell may have gaps between its marks, so its centre is a mean and needn't be a level. Weight in a distant band can pull a mark far out, and the centre too.", "Densities of states are of both spins, and are converged to about 5%, except beside narrow peaks and in dips. Those at the Fermi level are averaged over about 0.1 eV, so beside a steep edge they take in its tail.", "The rest of the states lies in shells that aren't named, such as most elements' outer s, or in no orbital, as between the atoms. Most metals' empty p shells aren't projected on, so their neighbours' counts and shares take in part of that weight.", "The d shell of Sc is wide enough to take in part of the neighbours' states, so its weight in the filled states and at the Fermi level can be too high.", "The remaining notes are on the crystal's structure and ground state.", "r²SCAN can give a metal moments that are too large, or that the real one lacks, and can choose the wrong order."], "caution": "The crystal's structure or ground state is in some doubt; see the notes after the results.", "structure": {"cell": {"a": 9.778, "c": 4.48}, "sites": [["Sc", "8h", 0.3423, 0.3423, 0], ["Sc", "8i", 0.3267, 0, 0], ["Al", "2a", 0, 0, 0]], "relaxed_in": "r²SCAN", "starting_structure": "a calculated one from the Alexandria database"}, "values": {"filled_shells": {"Sc 3d": {"electrons_per_atom": 1.8, "centre_eV": -0.89, "lower_mark_eV": -2.3, "upper_mark_eV": -0.2}, "Al 3p": {"electrons_per_atom": 2.9, "centre_eV": -1.78, "lower_mark_eV": -3.5, "upper_mark_eV": -0.5}}, "states_at_the_fermi_level_per_eV_per_atom": 1.02, "mean_states_per_eV_per_atom_in_ranges_from_the_fermi_level": {"−1.5 to 0 eV": 1.14, "−0.3 to 0 eV": 1.05, "0 to 0.3 eV": 1.13, "0 to 1.5 eV": 1.41}, "shares_at_the_fermi_level_percent": {"Sc 3d": 87, "Al 3p": 3, "the rest": 10}, "states_at_the_fermi_level_per_eV_per_atom_of_its_element": {"Sc 3d": 0.99, "Al 3p": 0.28}}, "ground_state": {"method": "r²SCAN", "program": "our DFT code", "energy_above_hull_meV_per_atom": 79, "magnetic_order": "antiferromagnetic", "kind_of_order_is_decided_in_this_method": false}, "notes_on_the_results": {"notes": ["Within 1.5 eV of the Fermi level the density of states, per eV and atom and averaged over about 0.1 eV, is highest (2.01) at −0.40 eV. It stays above half of that from −0.62 to −0.18 eV. Within 1.5 eV of the Fermi level it is lowest (0.63) at −0.80 eV.", "The remaining notes are on the crystal's structure and ground state.", "The magnetic order is undecided, since the lowest states are too close to rank with confidence."]}, "run_times": {"this_property": ["Our DFT code, r²SCAN single point with density of states (18 atoms, 128 k-points, 735-point k-mesh for the density of states, spin-polarised): 51 s on 16 vCPUs (AMD EPYC)."]}}